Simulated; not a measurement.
{"formula": "Y2AuZn", "space_group": "Pm", "property": "electric field gradients and quadrupole couplings", "method": {"name": "r²SCAN", "program": "dft", "known_error": "These runs use's own PAW data, which differ from the ground state's."}, "notes": ["The gradients are for atoms at rest. Vzz is the tensor's principal value of largest size. A coupling is the size of eQVzz/h, for the isotope's tabulated quadrupole moment Q (Stone, IAEA, INDC(NDS)-0833, 2021). A site's number counts its element's sites in the structure's order.", "Spin–orbit coupling is left out, which can move the gradients at and beside Au. In our tests it moved some heavy elements' by next to nothing, and Bi's in Bi₂Se₃ by over half."], "caution": "Some of these results are doubtful; see the notes after them.", "values": {"sites": {"Y1": {"Vzz_1e21_V_per_m2": -3.49, "asymmetry": 0.57}, "Y2": {"Vzz_1e21_V_per_m2": 4.58, "asymmetry": 0.12}, "Au": {"Vzz_1e21_V_per_m2": 28.8, "asymmetry": 0.05, "Vzz_axis": "at 81° to its shortest bond (to Zn)", "isotope": "197Au", "quadrupole_coupling_size_MHz": 381, "highest_NQR_line_MHz": 191}, "Zn": {"Vzz_1e21_V_per_m2": 4.47, "asymmetry": 0.22, "isotope": "67Zn", "quadrupole_coupling_size_MHz": 13.2, "highest_NQR_line_MHz": 3.92}}}, "structure": {"cell": {"a": 3.748, "b": 4.588, "c": 5.617, "beta": 103.29}, "sites": [["Y", "1a", 0, 0, 0], ["Y", "1b", 0.236, 0.5, 0.5623], ["Au", "1a", 0.6829, 0, 0.435], ["Zn", "1b", 0.5533, 0.5, 0.1179]], "relaxed_in": "r²SCAN", "starting_structure": "a calculated one from the Alexandria database"}, "ground_state": {"method": "r²SCAN", "program": "dft", "energy_above_hull_meV_per_atom": 20, "magnetic_order": "none"}, "notes_on_the_results": {"notes": ["By Löwdin's projections in the DFT code, Au's d orbitals hold 9.56 electrons, and dxy + dx²−y² − (dxz + dyz)/2 − dz² is −0.02, with z along the axis of Vzz. These counts move charge from anions to cations, so they compare only between sites with like neighbours, and to about 0.03 electron. A positive imbalance makes Vzz more positive, but uneven p orbitals, which aren't counted, often outweigh it.", "The gradient at Au is less sure than the known error says. Those of linear gold(I) were 11 to 38% too small, and those of square-planar gold(III) up to 1.9 mm/s off, most of all where the measured one is near zero.", "At Y1, Y2 and Zn, a coarser mesh of k-points may change the gradient by up to a quarter, or by 0.04 × 10²¹ V/m² where it is small."]}, "run_times": {"this_property": ["r²SCAN single point with electric field gradients (4 atoms, 10,560 k-points): 64 s on 16 vCPUs (Intel Xeon).", "r²SCAN single point with electric field gradients on a coarser k-mesh as a check (4 atoms, 4,224 k-points): 2.0 min on 4 vCPUs (Intel Xeon).", "r²SCAN single point (4 atoms, 2,304 k-points): 43 s on 16 vCPUs (Intel Xeon).", "Together these used 36 vCPU-minutes."]}}